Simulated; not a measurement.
{"formula": "ScGa2", "space_group": "Cmmm", "property": "surface energy and work function", "of": {"face": "(1 1 0)", "terminations": ["Ga, with Sc at 0.66 Å beneath it as cut", "Ga, with Ga at 0.69 Å and Sc at 1.35 Å beneath it as cut"]}, "method": {"name": "r²SCAN on a slab", "program": "dft", "known_error": "In our r²SCAN tests, work functions were 0.2 eV too low on average and up to 0.7 (37 faces of 16 crystals), and five elements' mean surface energies within 21% of measurement; compounds' are untested."}, "notes": ["The surface stress is rough: in our test on one face of a metal, it went from 0.8 to 1.9 N/m with the mesh and the thickness.", "The cut breaks 25.6 Ga–Ga (2.74 to 3.04 Å), 22.0 Sc–Ga (2.80 to 2.92 Å) and 3.7 Sc–Sc (3.19 Å) bonds per nm², for the two new faces together.", "The slab's two sides differ, so its energy and stress are their means, and any pair of numbers is in the order of the terminations.", "The slab is bare and stoichiometric. A learned potential (PET-OMat) chose its cut and starting positions, from which r²SCAN relaxed it, with its middle held. A reconstruction may have been missed, and no other thickness was tried.", "The remaining notes are on the crystal's structure and ground state.", "A real form can lie above another if it is made at high pressure or temperature. DFT can also misrank two forms, as r²SCAN puts rutile above anatase, and hcp Co above bcc."], "values": {"mean_surface_energy_J_per_m2": 1.36, "work_function_eV": [4.08, 4.46], "mean_tensile_surface_stress_averaged_over_directions_N_per_m": 1.6, "outer_atoms_move_out_from_slab_middle_A": [{"Ga": -0.13}, {"Ga": 0.03}]}, "structure": {"cell": {"a": 4.078, "b": 12.599, "c": 4.123}, "sites": [["Sc", "4i", 0, 0.3473, 0], ["Ga", "2a", 0, 0, 0], ["Ga", "2c", 0.5, 0, 0.5], ["Ga", "4j", 0, 0.1772, 0.5]], "relaxed_in": "r²SCAN", "starting_structure": "a calculated one from the Materials Project", "slab": {"atoms": 24, "thickness_A": 15.5, "surface_cell": {"a": 4.12, "b": 6.62, "gamma": 90.0}}}, "ground_state": {"method": "r²SCAN", "program": "dft", "energy_above_hull_meV_per_atom": 50, "magnetic_order": "none"}, "notes_on_the_results": {"notes": ["Another cut of this face gives 1.35 J/m².", "The remaining notes are on the crystal's structure and ground state.", "The crystal lies 50 meV per atom above another structure of this formula, a measured one (COD 1523235) in space group Imma."]}, "run_times": {"this_property": ["The learned potential PET-OMat, first guess at the structure, which DFT may not use (6 atoms): 7 s on 4 vCPUs (Intel Xeon).", "The learned potential PET-OMat, screening and relaxations of candidate slabs, 3 runs (at most 112 atoms): from 51 s (1 face) to 2.8 min (13 faces) on 16 vCPUs, summing to 4.5 min.", "r²SCAN relaxation in a fixed cell, 5 runs (cell with vacuum): from 15 s (18 atoms, 81 k-points, 4 steps) to 1.9 min (48 atoms, 27 k-points, 6 steps) on 16 vCPUs, summing to 5.0 min.", "r²SCAN single point, 10 runs: from 7 s (6 atoms, 2,142 k-points) to 78 s (24 atoms, 126 k-points, cell with vacuum) on 16 vCPUs, summing to 5.7 min.", "Together these used 4.1 vCPU-hours.", "These runs were for 5 cuts of its faces together."]}}